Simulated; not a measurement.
{"formula": "AgAs3S5", "space_group": "C2/m", "property": "electric field gradients and quadrupole couplings", "method": {"name": "r²SCAN", "program": "dft", "known_error": "In our tests on 74 crystals, 83 quadrupole couplings of various elements lay typically 10% from the measured ones, and within 25% four times in five, though small ones can be far off."}, "notes": ["The gradients are for atoms at rest. Vzz is the tensor's principal value of largest size. A coupling is the size of eQVzz/h, for the isotope's tabulated quadrupole moment Q (Stone, IAEA, INDC(NDS)-0833, 2021). A site's number counts its element's sites in the structure's order.", "The remaining notes are on the crystal's structure and ground state.", "r²SCAN puts Cu's and Ag's filled d levels too high, so such a compound's gap is typically 0.6 to 1.1 eV too narrow, and can close."], "values": {"sites": {"Ag1": {"Vzz_1e21_V_per_m2": -8.14, "asymmetry": 0.23}, "Ag2": {"Vzz_1e21_V_per_m2": -14.7, "asymmetry": 0.02}, "As1": {"Vzz_1e21_V_per_m2": 3.13, "asymmetry": 0.13, "Vzz_axis": "towards a neighbouring S", "isotope": "75As", "quadrupole_coupling_size_MHz": 23.6, "highest_NQR_line_MHz": 11.8}, "As2": {"Vzz_1e21_V_per_m2": -17.3, "asymmetry": 0.15, "Vzz_axis": "at 34° to its shortest bond (to S)", "isotope": "75As", "quadrupole_coupling_size_MHz": 130, "highest_NQR_line_MHz": 65.2}, "As3": {"Vzz_1e21_V_per_m2": -16.2, "asymmetry": 0.09, "Vzz_axis": "towards a neighbouring S", "isotope": "75As", "quadrupole_coupling_size_MHz": 122, "highest_NQR_line_MHz": 60.8}, "S1": {"Vzz_1e21_V_per_m2": 7.46, "asymmetry": 0.63, "isotope": "33S", "quadrupole_coupling_size_MHz": 12.5, "highest_NQR_line_MHz": 6.66}, "S2": {"Vzz_1e21_V_per_m2": -12.8, "asymmetry": 0.64, "isotope": "33S", "quadrupole_coupling_size_MHz": 21.5, "highest_NQR_line_MHz": 11.5}, "S3": {"Vzz_1e21_V_per_m2": 11.9, "asymmetry": 0.28, "isotope": "33S", "quadrupole_coupling_size_MHz": 19.9, "highest_NQR_line_MHz": 10.1}, "S4": {"Vzz_1e21_V_per_m2": 9.95, "asymmetry": 0.44, "isotope": "33S", "quadrupole_coupling_size_MHz": 16.7, "highest_NQR_line_MHz": 8.61}, "S5": {"Vzz_1e21_V_per_m2": -7.92, "asymmetry": 0.48, "isotope": "33S", "quadrupole_coupling_size_MHz": 13.3, "highest_NQR_line_MHz": 6.9}}}, "structure": {"cell": {"a": 13.775, "b": 3.644, "c": 15.37, "beta": 98.11}, "sites": [["Ag", "2a", 0, 0, 0], ["Ag", "2d", 0, 0.5, 0.5], ["As", "4i", 0.0069, 0, 0.2891], ["As", "4i", 0.2765, 0, 0.6304], ["As", "4i", 0.2919, 0, 0.1018], ["S", "4i", 0.0804, 0, 0.8598], ["S", "4i", 0.146, 0, 0.4372], ["S", "4i", 0.3381, 0, 0.9655], ["S", "4i", 0.3661, 0, 0.7607], ["S", "4i", 0.4132, 0, 0.3464]], "relaxed_in": "r²SCAN", "starting_structure": "a guess, made by putting other elements into another crystal's structure, and relaxing or resizing it with learned potentials"}, "ground_state": {"method": "r²SCAN", "program": "dft", "energy_above_hull_meV_per_atom": 84, "magnetic_order": "none"}, "notes_on_the_results": {"notes": ["By Löwdin's projections, As1's p orbital along the axis of Vzz holds 0.83 electrons, and the two across it 0.87 each on average; As2's p orbital along the axis of Vzz holds 1.03 electrons, and the two across it 0.83 each on average; As3's p orbital along the axis of Vzz holds 0.95 electrons, and the two across it 0.83 each on average. These counts move charge from anions to cations, so they compare only between sites with like neighbours, and to about 0.03 electron. In our tests an imbalance of under 0.2 electron followed the gradient poorly."]}, "run_times": {"this_property": ["r²SCAN single point with electric field gradients (18 atoms, 120 k-points): 8 s on 16 vCPUs (AMD EPYC).", "r²SCAN single point (18 atoms, 120 k-points): 14 s on 16 vCPUs (AMD EPYC).", "Together these used 5.9 vCPU-minutes."]}}